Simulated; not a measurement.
{"film": "amorphous Ga–Zn oxide (Ga:Zn = 1:5)", "defect": "one F in place of an O", "series": "F atoms in place of O in amorphous Ga–Zn oxide (Ga:Zn = 1:5), from site to site", "method": "Plane-wave PAW DFT in our DFT code, at the one k-point (¼, ¼, ¼) and at the film's own fixed lattice. r²SCAN found the structures, with the middle of a smooth cutoff at 330 eV in the searches and then at 540 eV. HSE06, DD-PBE0 and HISS are single points at those structures, at 510 eV. DD-PBE0 has 1/ε∞ = 0.288 of exact exchange, by the film's calculated ε∞, and HISS is a double range-separated hybrid. An even number of electrons was relaxed without spin, and then tested for a lower magnetic state in r²SCAN, but not in the hybrids. \"HSE06, relaxed\" is no single point, but has each structure converged again in HSE06. At each charge DFT relaxed starting structures about the site. Where a first round of those gave a form of the wanted sort, with an even number of electrons, a learned potential proposed more. The lowest form of that sort was taken, which needn't be the lowest in the cell. Where hops were searched, it then settled, step by step, into any lower minimum that it reaches with its charge kept, either over less than 0.2 eV or, if that minimum is no hop away, by a way no higher than its lowest hop. The film wasn't annealed about it. At +1 it's the ion F⁻ at the chosen O's site, or within 2.5 Å of it. At −1, r²SCAN searched for a form that traps two further electrons on metals, of which one lies within 4.2 Å of that site or of the ion. Where there is none, or the level (+1/−1) lies over the conduction edge, it's a shallow donor as far as this search shows, and any such trap is at most metastable. Its starts had the ion at or beside its site, so that form and level are for an ion that has had no time to diffuse away. Parting into a neutral vacancy and a distant ion is often lower, and is estimated apart, where both were calculated. That adds the vacancy's formation energy to that of the added ion that is its cell's lowest in r²SCAN, with no interaction or barrier. Charge 0 wasn't searched, since all three traps of one electron that we tested gave it to the band in a larger cell. A formation energy has the Fermi level at the same method's conduction edge, counts F from ½F₂ and O from ½O₂ at rest, and has Kumagai and Oba's correction for a charge's images. A level (q/q′) is the Fermi level at which those charges' lowest forms tie. Unless they say otherwise, levels are counted from the same method's conduction edge in the perfect cell, with its atoms at rest, so a positive one is in the band. The valence edge is that cell's highest filled level, and a level under it means that the holes would rather be in the band. Two charges' forms may lie at different places, and what is calculated from both then includes the energy of that move. The edges are from a 2×2×2 mesh through Γ. Electrons that spread over more than a quarter of the atoms are the band's, and give no value. Atoms' charges and spins, lengths and harmonic wavenumbers are r²SCAN's, the last with all but the defect's own atoms held. A free energy adds the ideal gases, those atoms' modes and an O₂'s spin states, less the chosen O's three modes for each O of the film that those atoms include or replace, and no other change in the film's vibrations or edges. To see whether the glass itself had relaxed, each of r²SCAN's forms was undone and relaxed, which can miss a gain. A form one hop away wasn't, and may include one. It's the end of a hop that was recorded, and others may end lower. In, Ga and Zn count as bonded to O, F or N within 2.65, 2.35 and 2.5 Å, and to Cl within 0.35 more. Two anions are bonded within 2.1 Å, or 2.3 with Cl. A metal's count of O leaves out an added O₂. Its bond to O is broken or made if it passes that length by 0.15 Å on both sides. Coordinates are in Å from the middle of the defect's anions, or from the O that has most of a lone hole, as are a form's distances to the chosen site and to other forms. The film's change leaves out any atom that is added or taken out, with its bonds.", "film's_making": "The film is modelled by 7 cubic, periodic and stoichiometric cells of 150 atoms, with no surface and no hydrogen of their own. A learned potential cooled each from a melt, at 30 K/ps from 1,900 to 700 K, at no pressure. Most compositions were cooled more slowly, but those like this one then tend to crystallise. 1 more of this film's cells was dropped for beginning to crystallise. r²SCAN relaxed the cells to zero pressure, though a cube keeps a shear stress of about 1 GPa, and aged them: it put a vacancy (neutral, and +2) or a proton at each O, or a hydride beside each metal atom, relaxed, undid that and relaxed again, and kept any form that was over 0.04 eV lower with no O–O or metal–metal bond. A wider search can still find lower ones. A sputtered or ALD film isn't made so, and its structure may differ.", "known_errors": "At 30 sites of ten such defects in three compositions, r²SCAN's search was repeated with up to twice the starts and other random shakes. Of their 55 forms, 51 kept their energy within 0.05 eV. The other four differed by 0.3 to 0.5 eV (20 to 35% of r²SCAN's mean gap), two each way, so a search can miss a lower form. The two that fell were among the five traps beside F or Cl, so the level (+1/−1) may well be too high, there by 0.15 eV. In cells four times as large, relaxed again in r²SCAN at the lower cutoff and with no new search, 55 formation energies moved by 0.13 eV, and 39 levels by 0.12 (root mean squares; both about 9% of that gap). Those of charged added O, of two holes and of two trapped electrons moved by up to 0.5. At the same structures, 16 r²SCAN levels differed in VASP by 0.04 eV, and 47 formation energies by 0.08 (root mean squares; 3 and 6% of that gap). From each method's conduction edge, 27 two-electron levels of added O, and of N, F or Cl in an O's place, lay on average 0.60 eV higher in r²SCAN than in the RPA with G₀W₀'s edge, and 0.42 higher in HSE06 (20 and 14% of G₀W₀'s gap). DD-PBE0's and HISS's differed from the RPA's by 2 and 4% of it (root mean squares).", "lab_check": "No energy or level of this defect in an amorphous film was compared with a measurement, so those and their trends with composition are unchecked. In crystals, the enthalpies of making ZnF₂ and GaF₃ from their metals' oxides and F₂, with O₂ given off, were compared with measured ones, at 298 K and with r²SCAN's harmonic modes. HSE06's were 2.5% off (0.05 eV for each F; a root mean square), within our bar of 0.2 eV, r²SCAN's and DD-PBE0's 3%, and HISS's 6%. In crystalline In₂O₃ and ZnO, r²SCAN's search found no form that traps further electrons. That agrees with measured films of In₂O₃ and (Mg,Zn)O, in which F is a shallow donor, though most of their F gives no carrier. HSE06's gap of amorphous InGaZnO₄ is 21% under measured ones, and DD-PBE0's and HISS's are 8 to 9% over.", "cell": {"atoms": "Ga12 Zn60 O78", "side_Å": 12.34, "film's_density_g/cm³": 5.27}, "site": "cell 5, site 116 (GaZn3), an O that was chosen at random, apart from its cell's others", "that_O_in_the_perfect_film": {"its_metals_(and_how_many_O_each_has)": "Ga at 1.87 Å (4 O), Zn at 2.02 Å (4 O), Zn at 2.03 Å (4 O), Zn at 2.12 Å (5 O)", "Bader_charge_e": -1.31, "electron's_potential_energy_over_the_mean_at_O_eV": -0.05, "atoms_within_3.5_Å_of_it_xyz": "O 0.00 0.00 0.00; Ga -0.65 -1.74 0.20; Zn -0.48 1.82 -0.73; Zn 1.78 -0.90 -0.35; Zn 0.13 1.02 1.85; O 0.97 -2.60 0.34; O 0.11 2.76 0.86; O -1.85 0.96 2.16; O -1.51 -2.25 -1.40; O 1.71 -1.25 -2.24; O 1.45 -0.18 2.73; O -0.16 1.82 -2.61; O -1.89 -2.19 1.46; O 3.35 -0.45 0.62; Zn -0.20 -1.96 -2.85; O -2.37 2.48 -0.64"}, "cell's_gap_eV": {"r²SCAN": 1.3, "HSE06": 2.52, "DD-PBE0": 3.59, "HISS": 3.4, "HSE06, relaxed": 2.54}, "calculated_static_permittivity_in_the_correction": 11.1, "charges": [{"charge": "+1", "starting_structures": "22, of which 1 went to another place or bonding", "it_is": "a fluoride ion", "its_anions": [{"atom": "F", "its_metals_(and_how_many_O_each_has)": "Zn at 2.00 Å (3 O), Zn at 2.08 Å (3 O), Zn at 2.09 Å (4 O)", "Bader_charge_e": -0.79}], "from_the_chosen_site_Å": 0.36, "film's_change": {"furthest_move": "Zn by 1.49 Å", "move_over_0.5_Å": "7 Zn, 6 O and 1 Ga", "bonds_broken": "10 Zn–O", "bonds_made": "1 Ga–O and 7 Zn–O"}, "atoms_within_3.5_Å_xyz": "F 0.00 0.00 0.00; Zn 1.48 -1.32 -0.25; Zn -0.62 1.82 -0.78; Zn -0.05 0.73 1.95; O -0.20 2.60 0.94; O 1.44 -1.52 -2.17; O -0.40 1.54 -2.60; O 1.32 -0.47 2.71; O -2.01 0.71 2.20; O 0.74 -3.02 0.37; O 3.11 -0.67 0.60; Zn 0.86 0.17 -3.26; Ga -1.06 -3.22 0.13; O -2.55 2.26 -0.52; O -1.78 -2.58 -1.46", "its_own_atoms'_wavenumbers_cm⁻¹": [384, 266, 167], "formation_energy_eV": {"r²SCAN": -1.25, "HSE06": -0.96, "DD-PBE0": -0.5, "HISS": -0.57, "HSE06, relaxed": -0.97}, "of_which_the_images'_correction_in_r²SCAN_eV": 0.13, "to_add_for_a_free_energy_eV": {"against": "1 bar of F₂ and 0.2 bar of O₂"}}, {"charge": "−1", "starting_structures": "39, of which 25 shared their charge with a band, or had no bond to hold it", "it_is": "a fluoride ion, with two electrons trapped near it", "its_anions": [{"atom": "F", "its_metals_(and_how_many_O_each_has)": "Zn at 2.12 Å (3 O), Zn at 2.13 Å (3 O), Zn at 2.37 Å (4 O), Zn at 2.39 Å (4 O)", "Bader_charge_e": -0.82}], "trapped_electrons": {"of_the_highest_filled_level": "Ga with 3 O has 21% (and gains 0.79 e), Zn with 3 O has 15% (and gains 0.33 e)", "closest_of_those_metals": "Ga–Zn at 2.73 Å, against 3.68 in the perfect film"}, "from_the_chosen_site_Å": 2.86, "film's_change": {"furthest_move": "Zn by 0.57 Å", "move_over_0.5_Å": "2 Zn, 1 O and 1 Ga", "bonds_broken": "1 Zn–O", "bonds_made": "1 Zn–O"}, "atoms_within_3.5_Å_xyz": "F 0.00 0.00 0.00; Zn -0.30 -1.94 0.81; Zn 1.44 -0.06 -1.58; Zn -1.29 -0.55 -1.91; Zn 1.18 0.48 2.02; O -0.60 -2.41 -1.02; O 1.12 -1.48 2.00; O 0.67 2.28 1.34; Zn 0.57 2.76 -0.53; O 2.22 1.62 -1.10; O -2.59 0.76 -1.22; Zn -2.90 0.36 0.69; O 0.15 0.05 -3.00; O 2.38 -1.62 -1.03; O -2.07 1.54 2.07; Zn 2.80 -1.79 0.83; O 3.18 0.12 1.41", "its_own_atoms'_wavenumbers_cm⁻¹": [288, 244, 194], "trapped_electrons'_Kohn–Sham_level_from_the_conduction_edge_eV": {"r²SCAN": -0.74, "HSE06": -1.49, "DD-PBE0": -2.45, "HISS": -2.07, "HSE06, relaxed": -1.44}, "formation_energy_eV": {"r²SCAN": 0.51, "HSE06": 0.31, "DD-PBE0": -0.12, "HISS": 0.13, "HSE06, relaxed": 0.3}, "of_which_the_images'_correction_in_r²SCAN_eV": 0.08, "to_add_for_a_free_energy_eV": {"against": "1 bar of F₂ and 0.2 bar of O₂", "100 °C": -0.08}}], "between_the_charges'_forms_in_r²SCAN_Å": {"+1 and −1": 2.6}, "levels_from_the_conduction_edge_eV": {"(+1/−1)": {"r²SCAN": 0.88, "HSE06": 0.64, "DD-PBE0": 0.19, "HISS": 0.35, "HSE06, relaxed": 0.63}}, "stablest_of_these_charges_at_the_conduction_edge,_before_any_hop": {"r²SCAN": "+1", "HSE06": "+1", "DD-PBE0": "+1", "HISS": "+1", "HSE06, relaxed": "+1"}, "those_methods_agree_on_it": true, "formation_energy_of_this_site's_bare_vacancy,_before_any_settling_elsewhere,_by_charge_eV": {"+2": {"r²SCAN": 3.67, "HSE06": 4.07, "DD-PBE0": 5.02, "HISS": 5.03, "HSE06, relaxed": 4.09}, "0": {"r²SCAN": 4.04, "HSE06": 3.98, "DD-PBE0": 4.09, "HISS": 4.48, "HSE06, relaxed": 3.97}}, "energy_of_filling_it_from_½F₂,_with_electrons_at_the_conduction_edge_eV": {"from charge 0 to +1": {"r²SCAN": -5.29, "HSE06": -4.94, "DD-PBE0": -4.59, "HISS": -5.05, "HSE06, relaxed": -4.94}, "from charge +2 to +1": {"r²SCAN": -4.92, "HSE06": -5.03, "DD-PBE0": -5.52, "HISS": -5.6, "HSE06, relaxed": -5.05}}, "if_it_parts_into_that_vacancy_and_a_distant_ion": {"added_ions_compared_in_this_cell": 2, "formation_energy_of_the_lowest_at_−1_eV": {"r²SCAN": -3.6, "HSE06": -3.63, "DD-PBE0": -4.15, "HISS": -4.29, "HSE06, relaxed": -3.63}, "its_sum_with_the_neutral_vacancy's_eV": {"r²SCAN": 0.44, "HSE06": 0.35, "DD-PBE0": -0.06, "HISS": 0.19, "HSE06, relaxed": 0.34}, "that_sum_over_the_searched_form_at_−1_eV": {"r²SCAN": -0.07, "HSE06": 0.04, "DD-PBE0": 0.06, "HISS": 0.06, "HSE06, relaxed": 0.04}, "level_(+1/−1)_with_that_sum,_from_the_conduction_edge_eV": {"r²SCAN": 0.84, "HSE06": 0.66, "DD-PBE0": 0.22, "HISS": 0.38, "HSE06, relaxed": 0.65}}, "notes": ["At charge +1, this is the form into which it settled while its hops were searched, 0.55 eV under the first search's lowest in r²SCAN. ", "At charge −1 the ion lies 2.9 Å from its site, so that form may be better seen as an added ion near a neutral vacancy.", "At charge +1, the film doesn't go back once the defect is undone, but in r²SCAN stays 0.07 eV over where it began.", "In r²SCAN, HSE06, DD-PBE0, HISS and relaxed HSE06 it's a shallow donor here, unless the ion can leave its site behind, and this form at −1 is at most metastable."], "note_on_the_runs": "A run of rough relaxations has up to four, with the time of all and the steps of the longest.", "run_times": ["rough r²SCAN relaxations of a search, in our DFT code, 35 runs (150 atoms): 62 to 1,186 s each on 4 vCPUs (AMD EPYC, AMD EPYC 9755, Intel Xeon).", "relaxations with a learned potential, and not DFT (150 atoms): 4 s on one shared H100.", "r²SCAN relaxation and single point, in our DFT code, 6 runs (150 atoms): 156 to 224 s each on 8 vCPUs (AMD EPYC, AMD EPYC 9755, Intel Xeon).", "single points in HSE06, DD-PBE0, HISS, with the search for lower states, in our DFT code, 3 runs (150 atoms): 35 to 48 s each on one H100.", "HSE06 relaxation and single point, in our DFT code, 3 runs (150 atoms): 20 to 27 s each on one H100.", "r²SCAN force constants by finite differences, in our DFT code, 4 runs (150 atoms): 157 to 270 s each on 8 vCPUs (AMD EPYC, AMD EPYC 9755, Intel Xeon).", "the molecule F₂ in each method, with its modes, in our DFT code (2 atoms): 238 s on 8 vCPUs (AMD EPYC 9755).", "the molecule O₂ in each method, in our DFT code (2 atoms): 270 s on 8 vCPUs (AMD EPYC).", "single points in HSE06, DD-PBE0, HISS, with the search for lower states, in our DFT code (150 atoms): 496 s on 16 vCPUs (AMD EPYC).", "HSE06 relaxation and single point, in our DFT code (150 atoms): 290 s on 16 vCPUs (AMD EPYC).", "single points in r²SCAN, HSE06, DD-PBE0, HISS, with the search for lower states, in our DFT code (150 atoms): 4,962 s on 16 vCPUs (Intel Xeon).", "single points in HSE06, with the search for lower states, in our DFT code (150 atoms): 33 s on one H100."]}